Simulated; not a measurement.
{"formula": "Cs3SbF8", "space_group": "P6_3mc", "property": "Mössbauer parameters", "of": {"nucleus": "121Sb"}, "method": {"name": "r²SCAN", "program": "dft", "known_error": "In our tests its isomer shifts missed 16 measured ones by 0.5 mm/s on average, and its quadrupole couplings missed 83 measured ones of various elements, three of them Sb's, by 10% in the median."}, "notes": ["The parameters are for atoms at rest. Velocities are for the γ ray of 37.13 keV. The coupling is eQVzz, for the ground level's tabulated quadrupole moment Q of −543 mb (Stone, IAEA, INDC(NDS)-0833, 2021).", "The isomer shift is against InSb, from the density at the nucleus by a straight line that is fitted to the measured shifts of 16 sites. In our tests that line put InSb itself at +0.47 mm/s, and not at zero. How well it ranks similar crystals hasn't been tested.", "Spin–orbit coupling is left out, which can move the gradients at and beside Sb. In our tests it moved some heavy elements' by next to nothing, and Bi's in Bi₂Se₃ by over half.", "The remaining notes are on the crystal's structure and ground state.", "The gap of a halide in r²SCAN is typically 25 to 35% too narrow, by our tests."], "structure": {"cell": {"a": 8.938, "c": 6.982}, "sites": [["Cs", "6c", 0.1589, 0.8411, 0], ["Sb", "2b", "1/3", "2/3", 0.4963], ["F", "2a", 0, 0, 0.2542], ["F", "2b", "1/3", "2/3", 0.7818], ["F", "6c", 0.2117, 0.7883, 0.5733], ["F", "6c", 0.4306, 0.5694, 0.3173]], "relaxed_in": "r²SCAN", "starting_structure": "a guess, made by putting other elements into another crystal's structure, and relaxing or resizing it with learned potentials"}, "values": {"sites": {"Sb": {"isomer_shift_mm_per_s": 9.87, "quadrupole_coupling_mm_per_s": 0.81, "Vzz_1e21_V_per_m2": -1.84, "asymmetry": 0, "Vzz_axis": "along c (towards a neighbouring F)"}}}, "ground_state": {"method": "r²SCAN", "program": "dft", "energy_above_hull_meV_per_atom": 0, "magnetic_order": "none"}, "notes_on_the_results": {"notes": ["By Löwdin's projections, Sb's valence shell holds 0.90 s and 1.50 p electrons, of which the p orbital along the axis of Vzz holds 0.50 electrons, and the two across it 0.50 each on average. These counts move charge from anions to cations, so they compare only between sites with like neighbours, and to about 0.03 electron. In our tests an imbalance of under 0.2 electron followed the gradient poorly. In a few test crystals an s electron was worth about −19 mm/s of shift, and a p electron +1."]}, "run_times": {"this_property": ["r²SCAN single point with electric field gradients (24 atoms, 150 k-points): 31 s on 4 vCPUs (AMD EPYC).", "r²SCAN single point (24 atoms, 150 k-points): 42 s on 4 vCPUs (AMD EPYC).", "Together these used 4.9 vCPU-minutes."]}}